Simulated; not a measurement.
{"formula": "NaLaCoWO6", "space_group": "P2_1", "property": "lattice thermal conductivity", "of": {"temperature_K": 600}, "method": {"name": "the phonons' Boltzmann equation with three-phonon, four-phonon and isotope scattering but none by spins, and wave-like tunnelling between branches, on forces from r²SCAN+U", "program": "The DFT code, phono3py 4.13 and FourPhonon 1.3, with our own scripts for the force constants", "known_error": "In our test of r²SCAN near 300 K on 7 crystals with such strongly damped phonons, it was typically a factor of 1.4 from the measured value, and mostly too low. None of those was a metal or a magnet, or held hydrogen."}, "notes": ["The crystal is taken as perfectly ordered, and any mixing of its elements on one kind of site, as in a solid solution, would usually lower the conductivity, and greatly if their masses differ widely.", "The conductivity is a mean over directions, for the perfect lattice as it is at 0 K, whether or not that survives to this temperature.", "The force constants were fitted to the forces in 70 randomly displaced supercells, with Born charges found by perturbation theory with PBEsol+U, on the crystal as relaxed in that, with a U of 3.32 eV on Co and 6.2 eV on W.", "The forces are those of the antiferromagnetic state that was calculated, at 0 K. Heat that the spins carry is left out, and so is their scattering of phonons. That scattering would lower the lattice's part, above all where the spins are disordered. In our test at 300 K, MnF₂, MnO and MnTe, and NiO and Fe₂O₃ with a U, came out at 0.7 to 1.4 times their measured conductivities, but Cr₂O₃ at 3.4 times.", "The strongest bonds set the cubic forces' share, which says little of a loosely held atom.", "The carriers' medians are weighted by the heat that each mode carries, and that of the free path needn't be the product of the other two. These medians follow whichever modes still carry the heat, so more scattering can raise them.", "Branches are counted from the lowest at each wavevector.", "The phonons' mesh has 405 wavevectors, and a listed mode's share of the heat is that of all its equivalent wavevectors together. The modes nearest Γ also stand for the longer waves that the mesh misses, so their shares, and those of the lowest frequencies, depend on the mesh.", "Tunnelling between branches is in the conductivity, and is left out of the shares of the heat and of the medians.", "An element's sites are numbered in the order in which the structure lists them.", "The heat capacity and the diffusivity too are the vibrations' alone.", "Wavevectors q are in the reciprocal axes of the conventional cell.", "The values leave out spin–orbit coupling.", "The remaining notes are on the crystal's structure and ground state.", "In our tests on oxides, the gap in r²SCAN with a U missed measured ones by 0.5 eV on average, and was about as often too wide as too narrow.", "r²SCAN+U can choose the wrong magnetic order, or give one to a crystal that really has none.", "With a U, an order of the d orbitals can distort a crystal far more than it really does."], "caution": "Some of these results are doubtful; see the notes after them.", "values": {"conductivity_W_per_m_K": 1.8, "conductivity_by_axis_W_per_m_K": {"a": 1.9, "b": 2.0, "c": 1.6}, "isotopically_pure_conductivity_W_per_m_K": 1.8, "conductivity_in_100_nm_grains_W_per_m_K": 1.6, "conductivity_by_axis_within_one_100_nm_grain_W_per_m_K": {"a": 1.7, "b": 1.8, "c": 1.4}, "frequency_below_which_heat_is_carried_in_100_nm_grains_cm-1": {"50%": 57, "90%": 360}, "percent_of_heat_by_the_lowest_three_branches_in_100_nm_grains": 76, "lattice_thermal_diffusivity_mm2_per_s": 0.57, "isochoric_heat_capacity_MJ_per_m3_K": 3.2, "heat_carriers": {"median_free_path_nm": 14, "median_speed_km_per_s": 2.7, "median_lifetime_ps": 4.4, "percent_of_heat_capacity_that_carries_half_the_heat": 0.41}, "frequency_below_which_heat_is_carried_cm-1": {"50%": 53, "90%": 290}, "percent_of_heat_by_frequency_cm-1": {"0 to 100": 82, "100 to 200": 6, "200 to 300": 2, "300 to 400": 3, "400 to 500": 1, "500 to 600": 2, "over 600": 4}, "percent_of_heat_by_branch": {"1": 26, "2": 29, "3": 26, "4": 1, "5": 1, "6": 1, "7 to 60": 17}, "modes_that_carry_the_most_heat": [{"branch": 3, "at": "q = (1/9, 0, 0)", "equivalent_wavevectors": 2, "frequency_cm-1": 38, "speed_km_per_s": 5.5, "lifetime_ps": 11, "percent_of_heat": 3.9}, {"branch": 3, "at": "q = (0, 1/9, 0)", "equivalent_wavevectors": 2, "frequency_cm-1": 37, "speed_km_per_s": 5.3, "lifetime_ps": 11, "percent_of_heat": 3.6}, {"branch": 1, "at": "q = (1/9, 1/9, 0)", "equivalent_wavevectors": 4, "frequency_cm-1": 28, "speed_km_per_s": 2.8, "lifetime_ps": 17, "percent_of_heat": 2.9}, {"branch": 3, "at": "q = (1/9, 1/9, 0)", "equivalent_wavevectors": 4, "frequency_cm-1": 53, "speed_km_per_s": 5.3, "lifetime_ps": 4.4, "percent_of_heat": 2.6}, {"branch": 1, "at": "q = (0, 0, 1/5)", "equivalent_wavevectors": 2, "frequency_cm-1": 25, "speed_km_per_s": 2.8, "lifetime_ps": 20, "percent_of_heat": 2.5}, {"branch": 3, "at": "q = (0, 0, 1/5)", "equivalent_wavevectors": 2, "frequency_cm-1": 45, "speed_km_per_s": 5.2, "lifetime_ps": 5.9, "percent_of_heat": 2.5}, {"branch": 2, "at": "q = (0, 1/9, 0)", "equivalent_wavevectors": 2, "frequency_cm-1": 21, "speed_km_per_s": 3.1, "lifetime_ps": 22, "percent_of_heat": 2.5}, {"branch": 2, "at": "q = (1/9, 1/9, 0)", "equivalent_wavevectors": 4, "frequency_cm-1": 29, "speed_km_per_s": 2.9, "lifetime_ps": 13, "percent_of_heat": 2.5}], "heat_capacity_weighted_anharmonic_linewidth_percent_of_frequency": 7.1, "cubic_forces_at_classical_thermal_displacements_percent_of_harmonic": 22, "four_phonon_percent_of_heat_carrying_phonons_scattering": 11, "tunnelling_percent_of_conductivity": 36}, "structure": {"cell": {"a": 5.524, "b": 5.552, "c": 7.9, "beta": 90.35}, "sites": [["Na", "2a", 0.2409, 0, 0.4995], ["La", "2a", 0.2542, 0.9418, 0.9987], ["Co", "2a", 0.2514, 0.4725, 0.2544], ["W", "2a", 0.248, 0.4732, 0.7297], ["O", "2a", 0.0215, 0.7696, 0.2785], ["O", "2a", 0.0544, 0.751, 0.7161], ["O", "2a", 0.1752, 0.4874, 0.992], ["O", "2a", 0.3303, 0.4512, 0.5088], ["O", "2a", 0.4612, 0.2099, 0.7995], ["O", "2a", 0.4833, 0.1851, 0.202]], "relaxed_in": "r²SCAN+U (U = 2.3 eV on Co and 3 eV on W)", "starting_structure": "a calculated one from the Open Quantum Materials Database"}, "ground_state": {"method": "r²SCAN+U", "program": "dft", "energy_above_hull_meV_per_atom": 0, "magnetic_order": "antiferromagnetic"}, "notes_on_the_results": {"notes": ["The conductivity would be 9% higher without four-phonon scattering, and unchanged in the relaxation-time approximation.", "Our own correction for the longest sound waves, which phono3py's mesh samples poorly, gives 11% of the conductivity.", "The grains' walls are taken to scatter every phonon. The conductivity in grains includes 0.66 W/(m K) of tunnelling, which was calculated again with the walls' scattering added to the modes' widths. The values by axis within one grain include tunnelling.", "Tunnelling isn't calculated again for the mean values without four-phonon scattering and with one isotope of each element, but is held at 0.66 W/(m K).", "By the fitted force constants, the lowest optical mode at Γ is 82 cm⁻¹, with 34% of its kinetic energy on W, 31% on La and 24% on O (13% on O1); and the lowest mode of the waves that double the cell, at q = (0, 0, 1/2), is 47 cm⁻¹, moving the atoms mostly along b, with 42% of its kinetic energy on La, 33% on W and 15% on O. A mode can be low because its atoms are heavy, so these shares needn't show which atom is held most loosely.", "At 600 K its phonons are strongly damped. Heat then also shifts their frequencies, which is left out, and can change the value by a third or more.", "A separate calculation of its harmonic spectrum, by frozen waves, found no imaginary mode at its own wavevectors.", "The remaining notes are on the crystal's structure and ground state.", "The crystal's relaxation began in space group P2_1/m with 20 atoms in the primitive cell, and didn't keep that symmetry."]}, "run_times": {"this_property": ["Drawing of randomly displaced supercells: 5 s on 4 vCPUs (AMD EPYC).", "r²SCAN+U single point, 74 runs (spin-polarised): from 49 s (120 atoms, 4 k-points) to 20 min (200 atoms, 4 k-points) on 16 vCPUs (AMD EPYC), summing to 6.0 h.", "PBEsol+U single point, 2 runs (40 atoms, 16 k-points, spin-polarised): 28 to 76 s each on 4 vCPUs (AMD EPYC).", "PBEsol+U single point (40 atoms, 80 k-points, spin-polarised): 39 s on 16 vCPUs (AMD EPYC).", "PBEsol+U search for the lowest filling of the orbitals (40 atoms, 9 k-points, spin-polarised, light settings): 8.0 min on 4 vCPUs (AMD EPYC).", "PBEsol+U relaxation (40 atoms, 16 k-points, spin-polarised, 7 steps): 41 s on 16 vCPUs (AMD EPYC).", "PBEsol+U single point with band energies, 2 runs (40 atoms, 80 k-points, spin-polarised): 70 s (bands at 21 k-points) and 1.7 min (bands at 72 k-points) on 16 vCPUs (AMD EPYC).", "PBEsol+U DFPT permittivity and Born charges with their ground state (40 atoms, 32 k-points, 128-point k-mesh for the field's response in a reduced basis, spin-polarised): 11 min on 32 vCPUs (AMD EPYC).", "phono3py and FourPhonon, phonon Boltzmann transport with three-phonon scattering and randomly sampled four-phonon processes, after a fit of force constants to given forces (20 atoms, 405 three-phonon q-points): 17 min on 16 vCPUs (AMD EPYC).", "Together these used 109 vCPU-hours."]}}